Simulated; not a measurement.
{"formula": "ScAlO3", "space_group": "Pnma", "property": "the elastic constants, and the bulk, shear and Young's moduli", "method": {"name": "small strains, starting from the crystal as relaxed in rev-vdW-DF2", "program": "VASP 6.6.1", "run_in": "rev-vdW-DF2", "as_run": ["VASP strained the relaxed crystal, in rev-vdW-DF2."], "in_general": "The cell is strained slightly along each independent direction, its atoms are relaxed, and the elastic constants are read from the stresses, in the ground state's own method and magnetic order. The moduli are Hill's means for a dense polycrystal at 0 K. They say how a perfect crystal gives at first, and nothing of when it yields or breaks. Our DFT code, VASP or ABINIT gives the forces and stresses, and our own scripts fit the constants to them. Outside our DFT code they also relax the atoms, and they correct VASP's stress for its cutoff."}, "notes": ["VASP strained the relaxed crystal, in rev-vdW-DF2."], "values": {"bulk_modulus_in_GPa": 215, "shear_modulus_in_GPa": 123, "Young's_modulus_in_GPa": 310}, "structure": {"cell": {"a": 5.242, "b": 7.241, "c": 4.943}, "sites": [["Sc", "4c", 0.0697, 0.25, 0.4781], ["Al", "4a", 0, 0, 0], ["O", "4c", 0.4544, 0.25, 0.6225], ["O", "8d", 0.1943, 0.5625, 0.6907]], "relaxed_in": "rev-vdW-DF2", "starting_structure": "a measured one from the Crystallography Open Database"}, "notes_on_the_results": {"notes": ["Elastic constants in GPa (atoms relaxed under strains of about 1%, x along a and y in the plane of a and b): C₁₁ = 436, C₁₂ = 150, C₁₃ = 133, C₂₂ = 304, C₂₃ = 131, C₃₃ = 386, C₄₄ = 118, C₅₅ = 114, C₆₆ = 156.", "A polycrystal, by Hill's mean: bulk modulus 215 GPa, shear modulus 123 GPa, Young's modulus 310 GPa, Poisson's ratio 0.26."]}, "run_times": {"this_calculation": ["The learned potential PET-OMat, finite-difference Hessian to precondition DFT's relaxation, 7 runs (20 atoms): 11 to 13 s each on 4 vCPUs (Intel Xeon), summing to 83 s.", "VASP, rev-vdW-DF2 relaxation in a fixed cell for the elastic constants, 7 runs (20 atoms, 96 k-points): from 2.0 min (2 steps) to 3.8 min (3 steps) on 32 vCPUs, summing to 22 min.", "Together these used 12 vCPU-hours."]}}